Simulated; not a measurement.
{"formula": "Li2CuPdCl6", "space_group": "P1", "property": "relaxed structure and formation energy", "method": {"name": "r²SCAN", "program": "dft", "known_error": "On oxides and halides in our tests, it missed measured formation enthalpies by 0.07 eV per atom and volumes by 1% on average. Its competing phases and elements may have used any of our builds. Put on one zero, their energies agreed within 0.13 meV per atom in nine of ten, but about one magnetic run in fifty ended in another state."}, "notes": ["DFT took every step of the relaxation. No distortion of lower symmetry was looked for, except any that an order of spins or orbitals brings, so the crystal may be unstable against one.", "The hull is built from a list of measured and predicted phases of these elements, in the same method. Most of those were relaxed by a learned potential and then loosely by DFT, which in a few left the potential's cell as it was.", "In our tests the cohesive energies of 22 transition metals missed by 0.4 eV per atom on average, and a compound carries its elements' errors in proportion.", "A label such as Li1 counts that element's sites, in the structure's order.", "The formation energy is relative to bcc Li, fcc Cu, fcc Pd (ferromagnetic in r²SCAN, unlike the real metal; the moments lower that metal by about 10 meV per Pd atom) and Cl₂ molecules.", "Our list of phases has no other structure of this formula, so none was compared.", "r²SCAN binds monovalent Cu in halides too weakly against divalent Cu and the metal, by 0.3 to 0.5 eV for each Cu atom in our tests against measurement. So it makes the real CuCl, CuBr and CuI unstable, and halides with less Cu too stable.", "Its gap is called direct or indirect in the zone of the magnetic cell, which is twice as large as the crystal's primitive cell and folds its bands.", "r²SCAN can choose the wrong magnetic order, or give one to a crystal that really has none."], "caution": "Some of these results are doubtful; see the notes after them.", "structure": {"cell": {"a": 6.201, "b": 6.305, "c": 6.848, "alpha": 73.52, "beta": 61.15, "gamma": 62.37}, "sites": [["Li", "1a", 0, 0, 0], ["Li", "1a", 0.4185, 0.5362, 0.4756], ["Cu", "1a", 0.1043, 0.2306, 0.4396], ["Pd", "1a", 0.6237, 0.7388, 0.9303], ["Cl", "1a", -0.0079, 0.842, 0.7109], ["Cl", "1a", 0.2583, 0.6385, 0.1645], ["Cl", "1a", 0.2998, 0.1899, 0.6568], ["Cl", "1a", 0.5291, 0.9531, 0.2076], ["Cl", "1a", 0.7047, 0.5256, 0.6586], ["Cl", "1a", 0.8922, 0.2924, 0.2297]], "relaxed_in": "r²SCAN", "before_relaxation": {"source": "a calculated one from the Alexandria database", "space_group": "P1", "cell": {"a": 6.247, "b": 6.411, "c": 6.708, "alpha": 69.18, "beta": 62.73, "gamma": 61.13}, "sites": [["Li", "1a", 0, 0, 0], ["Li", "1a", 0.4566, 0.4828, 0.5041], ["Cu", "1a", 0.1503, 0.1904, 0.4386], ["Pd", "1a", 0.6598, 0.7003, 0.9371], ["Cl", "1a", 0.0352, 0.7905, 0.7162], ["Cl", "1a", 0.284, 0.6182, 0.1764], ["Cl", "1a", 0.3701, 0.1075, 0.6687], ["Cl", "1a", 0.5587, 0.939, 0.1938], ["Cl", "1a", 0.7582, 0.4439, 0.6955], ["Cl", "1a", 0.9108, 0.2917, 0.2225]]}}, "values": {"formation_energy_eV_per_atom": -1.205, "energy_above_hull_meV_per_atom": 51, "cohesive_energy_eV_per_atom": 3.1, "band_gap_eV": 0.61, "gap_is_direct": false, "least_direct_gap_eV": 0.65, "density_g_per_cm3": 3.18, "volume_Å3_per_atom": 20.72, "magnetic_order": "antiferromagnetic", "kind_of_order_is_decided_in_this_method": true, "net_moment_μB_per_formula_unit": 0.0, "dimensions_of_bonding": 3, "is_polar": true, "nearest_neighbours_Å": {"Cu–Cl": 2.23, "Pd–Cl": 2.31, "Li–Cl": 2.41}, "neighbours": {"Li1": "5 Cl at 2.41 to 2.68 Å [LiCl₅ square pyramid]", "Li2": "6 Cl (5 at 2.43 to 2.59 and 1 at 2.91 Å) [LiCl₆ octahedron, uneven bonds, angles 73 to 104°]", "Cu": "6 Cl (4 at 2.23 to 2.41 and 2 at 2.77 to 2.98 Å) [CuCl₆ octahedron, uneven bonds, angles 84 to 98°]", "Pd": "6 Cl (4 at 2.31 to 2.33 and 2 at 3.25 to 3.31 Å) and 1 Li at 3.26 Å [PdCl₄ square, angles 88 to 94°; 1 more Cl at 3.96 Å]", "Cl1 and Cl2": "1 Pd at 2.31 to 2.33 Å, 2 Li at 2.43 to 2.57 Å and 1 Cu at 2.77 to 2.98 Å", "Cl3 and Cl6": "1 Cu at 2.23 Å, 2 Li at 2.41 to 2.58 Å and 1 Pd at 3.25 to 3.31 Å", "Cl4": "1 Pd at 2.33 Å, 1 Cu at 2.41 Å and 2 Li at 2.68 and 2.91 Å", "Cl5": "1 Pd at 2.33 Å, 1 Cu at 2.36 Å and 1 Li at 2.59 Å"}, "shortest_distances_of_other_pairs_Å": {"Li–Cu": 3.43}, "lowest_mixture_of_other_formulas": [{"formula": "LiCl", "space_group": "Fm-3m", "share_of_atoms": 0.4, "formation_energy_eV_per_atom": -2.071, "structure_is_from": "the Materials Project"}, {"formula": "CuCl2", "space_group": "C2/m", "share_of_atoms": 0.3, "formation_energy_eV_per_atom": -0.755, "structure_is_from": "the Materials Project"}, {"formula": "PdCl2", "space_group": "R-3", "share_of_atoms": 0.3, "formation_energy_eV_per_atom": -0.67, "structure_is_from": "the Materials Project"}], "energy_above_that_mixture_meV_per_atom": 51}, "notes_on_the_results": {"notes": ["The crystal's relaxation moved far from the starting structure.", "Through its 5 Cl, Li1 shares edges with 1 Cu and 2 Pd, and corners with 5 Li (Li–Cl–Li 117 to 149°), 3 Cu and 1 Pd. Through its 6 Cl, Li2 shares a face with 1 Pd, edges with 3 Cu, and corners with 5 Li (Li–Cl–Li 117 to 149°) and 3 Pd. Through its 6 Cl, Cu shares edges with 4 Li, and corners with 3 Li and 6 Pd. Through its 6 Cl, Pd shares a face with 1 Li, edges with 2 Li, and corners with 4 Li and 6 Cu.", "Started from a learned potential's guess instead, DFT relaxes the crystal into another form, which isn't clearly lower.", "Without a U, the gap in r²SCAN of a compound with moments on an open d shell can be several times too narrow."]}, "run_times": {"relaxation_and_ground_state": ["The learned potential PET-MAD, first guess at the structure, which DFT may not use (10 atoms): 19 s on 4 vCPUs (AMD EPYC).", "r²SCAN single point, 5 runs (10 atoms): from 14 s (4×4×4 k-mesh, light settings) to 36 s (48 k-points, spin-polarised) on 4 vCPUs (Intel Xeon), summing to 2.2 min.", "r²SCAN single point, 36 runs (spin-polarised): from 6 s (20 atoms, 32 k-points, light settings) to 1.7 min (20 atoms, 256 k-points) on 16 vCPUs, summing to 15 min.", "r²SCAN relaxation, 5 runs (spin-polarised): from 12 s (10 atoms, 48 k-points, 2 steps) to 3.2 min (20 atoms, 256 k-points, 6 steps) on 16 vCPUs, summing to 5.8 min.", "r²SCAN single point with band energies, 3 runs (20 atoms, 105 k-points, spin-polarised): from 46 s (bands at 15 k-points) to 2.4 min (bands at 194 k-points) on 16 vCPUs (Intel Xeon), summing to 4.0 min.", "Together these used 6.7 vCPU-hours."]}}